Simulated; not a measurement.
{"title": "Cl• breaking the last Si–Si back bond of (*Si)SiF₃, on Si(111), with one F on each top Si atom (after 2 F₂)", "sort": "a radical's attack on the last back bond", "process": "chemical etching, by neutral molecules or atoms in a vacuum, with no ions, light or solvent", "equation": "(*Si)SiF₃ + Cl(g) → *Si• + SiClF₃(g)", "notation": "A star marks an atom that is bound to the rest of the solid, a dot a dangling bond, and (g) one molecule or atom in the gas.", "surface": "Si(111), with one F on each top Si atom. The surface had already been through (*Si)₃SiF + F₂(g) → (*Si)₂SiF₂ + *SiF. Then came (*Si)₂SiF₂ + F₂(g) → (*Si)SiF₃ + *SiF. Each earlier step gave the lowest such product that a search found, whatever its barrier. A freer search of one of those steps ended with another bond broken, and the search for this step didn't start from that form, whatever its energy.", "molecules": ["Cl, chlorine atom"], "series": [{"series": "A radical breaks one of a surface atom's bonds (the surface: Si(111), with one F on each top Si atom; the site: 1; the bond: to *Si (a back bond); the atom's end groups: F₃; the atom's bonds to the solid: 1; the atom that the radical attacks: the reacting one; the earlier steps: 2 × F₂)", "what_changes": "the etchant", "here": "Cl"}, {"series": "A radical breaks one of a surface atom's bonds (the etchant: Cl; the atom's end groups: F₃; the atom's bonds to the solid: 1; the atom that the radical attacks: the reacting one; the earlier steps: 2 × F₂; the kind of bond: one to the solid)", "what_changes": "the surface and its site", "here": "Si(111), with one F on each top Si atom; site 1; (*Si)SiF₃; bond to *Si (a back bond)"}, {"series": "A radical breaks one of a surface atom's bonds (the etchant: Cl; the surface: Si(111), with one F on each top Si atom; the site: 1; the atom's end groups at first: F; the atom that the radical attacks: the reacting one; the kind of bond: one to the solid; the earlier steps' gas: F₂)", "what_changes": "the number of earlier steps on that atom", "here": "2, (*Si)SiF₃, bond to *Si (a back bond)"}], "method": {"slab": "The slab was cut from the bulk crystal, with 3 bilayers and an H-capped back. The lowest bilayer and its H are held. For this record DFT relaxed all but the 27 held atoms of the slab's 76 (Si₅₄H₉F₁₃), in a periodic cell of 11.53 by 11.53 Å at 120° (1.15 nm²) that is 27.5 Å high.", "dft": "Plane-wave PAW DFT in our DFT code, with a cutoff of 570 eV (around which the plane waves fade out), a 2×2 mesh of k-points shifted from Γ by 0.5 and 0.5 of a step, Gaussian smearing of 0.01 eV and a dipole correction. Each gas is one molecule in a box, at the same cutoff. Structures were converged on r²SCAN+rVV10's own forces, to 0.03 eV/Å unless a doubt says otherwise, by our optimiser, in which a learned potential only chooses the next point. Each energy is then a single point with a search for lower electronic states, magnetic ones included. The values in HSE06-D3(BJ), rev-vdW-DF2 and RPBE are such single points on r²SCAN+rVV10's structures, and not those methods' own minima or saddles. RPBE has no dispersion term, so can put a state that dispersion binds, as it does a large adsorbed molecule, far too high. VASP 6.6.1 repeated r²SCAN+rVV10's single points, with its own PAW datasets and a cutoff of 600 eV.", "search": "Paths were searched with the potential PET-MAD (PET-MAD-S 1.6, learned from r²SCAN without spin), with D3(BJ) added. From 1 choice of reacting atoms it relaxed 98 poses with the bonds half made, tried to climb from 6 of them to saddles, and drove the bonds from 10 other starts, and found 10 paths, repeats included. The lowest paths, if any, were then tried in DFT. Each saddle has a negative curvature in DFT, and was followed down on both sides. A lower path, or another reaction altogether, may exist. Any barrier between the gas and the path's start wasn't searched for in DFT. Beside those counts, a second search from 24 new starts, with another learned potential, offered DFT one further path. Paths that begin after some other reaction were refused. The lowest product was also sought by a second search, from new starts. DFT's best path from those searches strayed from the named mechanism, with its top at -0.00 eV from the reactants apart in r²SCAN+rVV10. In a further try DFT led the etchant to the bond along 5 open lines, which PET-MAD had helped to choose. On a line, one of the etchant's atoms was held near points 0.2 Å apart while the rest relaxed roughly, and was then let go. Saddles were sought freely from the humps of any line that ended as asked. Of 5 starts, 5 gave the step's new bonds with no other change, and none took the etchant to another atom or bond. On 1 line of the former, the saddle that was found led elsewhere. The path that is given came from that try.", "clusters": "A value “on a cluster” is the slab's in HSE06-D3(BJ), plus the named method's less HSE06-D3(BJ)'s on H9ClF3Si5, which is cut from each structure around the reacting atoms, with H on its 9 cut bonds. A gas is its own cluster. Those runs are our DFT code's, all-electron and scalar-relativistic, with the functionals in x2c-TZVPPall with added diffuse functions, and with no counterpoise correction. CCSD(T) is on restricted Hartree–Fock orbitals, with a frozen core and frozen natural orbitals, in x2c-TZVPPall, and MP2 adds the step to x2c-QZVPPall with diffuse functions, without extrapolating. Whatever the cluster leaves out, such as most of a molecule's binding by dispersion, stays the hybrid's. As a test of the cut, the change from r²SCAN+rVV10 to HSE06-D3(BJ) in the barrier differs by 0.05 eV between cluster and slab, or 47% of that value.", "zero_point_terms": "They are harmonic, from the vibrations of 9 atoms at and around the reacting bonds, with all the others held.", "warnings": "The optimiser's points go through the program's interface for dynamics, which can warn of a trajectory's energy whenever the search jumps to an unrelated structure. A real change of electronic state at a given structure shows against its single point, and is then listed as a doubt."}, "known_errors": ["For five abstractions of H from silanes and germane by H or Br atoms in the gas, whose measured activation energies are 0.03 to 0.22 eV, r²SCAN+rVV10 and HSE06-D3(BJ) gave no barrier, and CCSD(T) on r²SCAN+rVV10's paths was 67% too low, so all missed our mark. The highest step of one atom's removal didn't predict the measured activation energies of eight whole etches of Si and SiO₂, and missed our mark. Three of those, all by halogens or their atoms, had a stage for which no path to a stable product was found, and the other five were off by 0.8 eV on average (about 80%).", "In a random 44 steps with a whole barrier, a harder search from another seed moved that by a mean 0.04 eV (3%), and lowered no highest saddle by over 0.05 eV, but in two it found only a barrier 0.3 or 0.5 eV (5 or 48%) higher. Of eight with a partial or stray path, it lowered one by 1.05 eV (75% of those barriers' mean). Of 11 with no barrier, it gave a saddle in one. ", "Energies are electronic ones, extrapolated to no smearing, with no zero-point, thermal or entropy terms and no spin–orbit coupling. They hold for this slab and coverage, and the slab's size wasn't varied for this case.", "A surface that earlier steps prepared may not be in its lowest form. ", "The earlier steps leave the group in a pit, where its neighbours' new atoms can press on it, and its leaving relieves that strain. ", "A radical's barrier depends on the side from which it comes, and even a harder search can miss the best side. "], "doubts": ["Semilocal DFT spreads an unpaired electron too widely, which usually lowers a radical's barriers, and can remove them.", "Spin–orbit coupling is left out. It lowers a free halogen atom more than a bound one, so energies from the gas are too low, slightly for Cl and most for I.", "The full, ordered layer is an idealised ending.", "In the surface before the step F74 lies 2.4 Å under Si46, where it may not get directly from the gas.", "Some of these results are doubtful; see the notes after them."], "reacting_bonds": {"mechanism_searched": "The radical binds to the reacting Si atom, and the bond parts. An attack on the bond's other atom is another step.", "site_and_mechanism": "directly", "bonds_to_form": ["Si46–Cl77"], "bonds_to_break": ["Si46–Si45"]}, "outcome": "One saddle was found on the path. The step's largest rise is from the path's end to the products apart. A free etchant may well be drawn to another atom first.", "values": [{"quantity": "barrier", "definition": "The energy of the saddle less that of the path's start.", "eV": {"r²SCAN+rVV10": 0.12, "CCSD(T) on a cluster": 0.43, "HSE06-D3(BJ)": 0.35, "rev-vdW-DF2": 0.05, "RPBE": 0.2, "ωB97M-V on a cluster": 0.38, "r²SCAN+rVV10 in VASP": 0.1}, "agreement": "The slab's 3 methods with dispersion span 0.30 eV, or 250% of r²SCAN+rVV10's value.", "zero_point_term_to_add_eV": {"r²SCAN+rVV10": -0.01}}, {"quantity": "saddle's energy from the gas", "definition": "The energy of the saddle less that of the reactants apart. It's negative where the saddle lies below the gas's level.", "eV": {"r²SCAN+rVV10": -0.01, "CCSD(T) on a cluster": 0.37, "HSE06-D3(BJ)": 0.27, "rev-vdW-DF2": -0.12, "RPBE": 0.18, "ωB97M-V on a cluster": 0.3, "r²SCAN+rVV10 in VASP": 0.02}, "agreement": "The slab's 3 methods with dispersion disagree on the sign, and span 0.39 eV.", "zero_point_term_to_add_eV": {"r²SCAN+rVV10": -0.01}}, {"quantity": "reverse barrier", "definition": "The energy of the saddle less that of the path's end.", "eV": {"r²SCAN+rVV10": 3.18, "CCSD(T) on a cluster": null, "HSE06-D3(BJ)": 3.47, "rev-vdW-DF2": 3.01, "RPBE": 3.43, "ωB97M-V on a cluster": null, "r²SCAN+rVV10 in VASP": 3.19}, "agreement": "The slab's 3 methods with dispersion span 0.46 eV, or 14% of r²SCAN+rVV10's value.", "zero_point_term_to_add_eV": {"r²SCAN+rVV10": -0.04}}, {"quantity": "largest rise", "definition": "Each method's own largest rise from one state to a later one, between the reactants and the products, among the states that it calculated. In r²SCAN+rVV10 it's from the path's end to the products apart.", "eV": {"r²SCAN+rVV10": 0.4, "CCSD(T) on a cluster": null, "HSE06-D3(BJ)": 0.38, "rev-vdW-DF2": 0.31, "RPBE": 0.2, "ωB97M-V on a cluster": null, "r²SCAN+rVV10 in VASP": 0.41}, "agreement": "The slab's 3 methods with dispersion span 0.09 eV, or 23% of r²SCAN+rVV10's value.", "zero_point_term_to_add_eV": {"r²SCAN+rVV10": -0.02}}, {"quantity": "adsorption energy", "definition": "The energy of the path's start less that of the reactants apart. It's negative where the gas binds, before it reacts. Only places near the reacting sites were searched.", "eV": {"r²SCAN+rVV10": -0.12, "CCSD(T) on a cluster": -0.06, "HSE06-D3(BJ)": -0.07, "rev-vdW-DF2": -0.17, "RPBE": -0.02, "ωB97M-V on a cluster": -0.08, "r²SCAN+rVV10 in VASP": -0.08}, "agreement": "The slab's 3 methods with dispersion agree on the sign, and span 0.10 eV, or 83% of r²SCAN+rVV10's value.", "zero_point_term_to_add_eV": {"r²SCAN+rVV10": 0.0}}, {"quantity": "reaction energy", "definition": "The energy of the products apart less that of the reactants apart. It's negative where the step releases energy. The surface after was relaxed from this path's end, and may not be in its lowest form.", "eV": {"r²SCAN+rVV10": -2.79, "CCSD(T) on a cluster": -2.83, "HSE06-D3(BJ)": -2.82, "rev-vdW-DF2": -2.82, "RPBE": -3.52, "ωB97M-V on a cluster": -2.85, "r²SCAN+rVV10 in VASP": -2.76}, "agreement": "The slab's 3 methods with dispersion agree on the sign, and span 0.03 eV, or 1% of r²SCAN+rVV10's value. RPBE, without dispersion, has the same sign as r²SCAN+rVV10.", "zero_point_term_to_add_eV": {"r²SCAN+rVV10": 0.02}}, {"quantity": "reaction energy before anything leaves", "definition": "The energy of the path's end less that of the reactants apart.", "eV": {"r²SCAN+rVV10": -3.19, "CCSD(T) on a cluster": null, "HSE06-D3(BJ)": -3.2, "rev-vdW-DF2": -3.13, "RPBE": -3.25, "ωB97M-V on a cluster": null, "r²SCAN+rVV10 in VASP": -3.17}, "agreement": "The slab's 3 methods with dispersion agree on the sign, and span 0.07 eV, or 2% of r²SCAN+rVV10's value. RPBE, without dispersion, has the same sign as r²SCAN+rVV10.", "zero_point_term_to_add_eV": {"r²SCAN+rVV10": 0.03}}, {"quantity": "desorption energy of what leaves", "definition": "The energy of the products apart less that of the path's end. It includes the surface's relaxation afterwards, and no barrier to it was searched for.", "eV": {"r²SCAN+rVV10": 0.4, "CCSD(T) on a cluster": null, "HSE06-D3(BJ)": 0.38, "rev-vdW-DF2": 0.31, "RPBE": -0.28, "ωB97M-V on a cluster": null, "r²SCAN+rVV10 in VASP": 0.41}, "agreement": "The slab's 3 methods with dispersion agree on the sign, and span 0.09 eV, or 23% of r²SCAN+rVV10's value. RPBE, without dispersion, has the opposite sign to r²SCAN+rVV10.", "zero_point_term_to_add_eV": {"r²SCAN+rVV10": -0.02}}], "rate_constants": {"about": "log₁₀ of rates in s⁻¹ over one saddle at one site, by harmonic transition-state theory. Each takes its method's energies, and r²SCAN+rVV10's quantum vibrations of the atoms that the zero-point terms cover, with those under 50 cm⁻¹ raised to that. The spread is that of the methods with dispersion. It isn't the whole error, since tunnelling, other paths, anharmonic motion and the other atoms' entropy are left out. None is given where a barrier is too low for the theory, or from a molecule that the method binds by under 3kT. They haven't been checked against measurements, and aren't rates of growth or etching.", "tables": [{"of": "From the gas over the saddle. It's for a free site and an ideal gas at 1 Torr, and holds while adsorbed molecules mostly desorb again. None is given where they would mostly fill the site.", "rates": [{"celsius": 25, "log10_per_second": {"r²SCAN+rVV10": 4.3, "CCSD(T) on a cluster": -2.1, "HSE06-D3(BJ)": -0.4, "rev-vdW-DF2": null, "RPBE": 1.1, "ωB97M-V on a cluster": -0.8}}, {"celsius": 250, "log10_per_second": {"r²SCAN+rVV10": 4.4, "CCSD(T) on a cluster": 0.7, "HSE06-D3(BJ)": 1.7, "rev-vdW-DF2": null, "RPBE": 2.5, "ωB97M-V on a cluster": 1.4}}, {"celsius": 600, "log10_per_second": {"r²SCAN+rVV10": 4.4, "CCSD(T) on a cluster": 2.2, "HSE06-D3(BJ)": 2.8, "rev-vdW-DF2": null, "RPBE": 3.3, "ωB97M-V on a cluster": 2.7}}]}, {"of": "From the path's start over the saddle. The molecule can desorb instead, so this doesn't rank gases by how readily they react. Another stretch of the step rises by more than this barrier, so the whole step can be slower.", "rates": [{"celsius": 25, "log10_per_second": {"r²SCAN+rVV10": 10.2, "CCSD(T) on a cluster": null, "HSE06-D3(BJ)": null, "rev-vdW-DF2": 11.3, "RPBE": null, "ωB97M-V on a cluster": 5.8}}, {"celsius": 250, "log10_per_second": {"r²SCAN+rVV10": null, "CCSD(T) on a cluster": null, "HSE06-D3(BJ)": null, "rev-vdW-DF2": 11.6, "RPBE": null, "ωB97M-V on a cluster": null}}]}, {"of": "Backwards from the path's end over the saddle. The molecule can desorb instead, so this doesn't rank gases by how readily they react.", "rates": [{"celsius": 25, "log10_per_second": {"r²SCAN+rVV10": -41.3, "HSE06-D3(BJ)": -46.2, "rev-vdW-DF2": -38.3, "RPBE": null}, "spread_in_decades": 7.9}, {"celsius": 250, "log10_per_second": {"r²SCAN+rVV10": -18.3, "HSE06-D3(BJ)": -21.1, "rev-vdW-DF2": -16.6, "RPBE": null}, "spread_in_decades": 4.5}, {"celsius": 600, "log10_per_second": {"r²SCAN+rVV10": -6.1, "HSE06-D3(BJ)": -7.8, "rev-vdW-DF2": -5.1, "RPBE": null}, "spread_in_decades": 2.7}]}]}, "notes": ["A separate search over sites and conformers found no product of this equation alone that lies more than 0.05 eV below this path's.", "In the potential, 1 of the 10 paths that were found reached the product with no saddle.", "CCSD(T) on a cluster gave no energy for the path's end. A closed shell or a doublet on the cluster can't stand for the slab's spin.", "HSE06-D3(BJ)'s values, and those on a cluster that build on them, are less sure, since the program warned of the saddle (gap may close).", "ωB97M-V on a cluster gave no energy for the path's end. A closed shell or a doublet on the cluster can't stand for the slab's spin."], "states": {"about": "All of these are r²SCAN+rVV10's, unless a key names another method. An atom's number is its place in the cell, and a bonded neighbour is any atom within about 1.3 times the sum of the covalent radii, which at a saddle can be a mere contact. Energies count from the surface before the step, with any arriving gas far away. An imaginary wavenumber is from DFT's curvature along a direction that the optimiser's model gave, so its size is a lower limit. Bader's charges are left out where their basins were doubtful, and on a slab with covalent bonds between like atoms, where their signs can mislead. Löwdin's are on another scale, and are too positive by the electrons that their orbitals miss, as their mean shows. Atoms' moments are Hirshfeld's. A slab's gap and edges are those of the whole thin slab at its k-points, surface states and underside included, so they aren't the material's own. Those points omit Γ, so they can overstate even the slab's gap, and serve only to compare states. Where a molecule has no bound empty level, its LUMO is a state of its box. The dipole is the whole cell's, and is positive where its positive end is on top.", "in_order": [{"state": "the surface before the step", "is": "a minimum", "lengths_Å": {"Si46–Si45": 2.37}, "bonded_neighbours_Å": {"Si45": "Si48 2.34, Si54 2.34, Si46 2.37, Si30 2.47", "Si46": "F64 1.57, F75 1.58, F73 1.58, Si45 2.37"}, "loewdin_charges_e": {"Si45": -0.1, "Si46": 1.7, "mean of all atoms": 0.05}, "gap_eV": {"r²SCAN+rVV10": 1.43, "HSE06-D3(BJ)": 1.86}, "band_edges_from_the_vacuum_eV": {"r²SCAN+rVV10": {"highest_filled": -6.97, "lowest_empty": -5.55}, "HSE06-D3(BJ)": {"highest_filled": -7.37, "lowest_empty": -5.51}}, "dipole_e_Å": -1.26}, {"state": "the arriving gas", "is": "an atom of Cl", "bonded_neighbours_Å": {"Cl77": "none"}, "loewdin_charges_e": {"Cl77": 0.01, "mean of all atoms": 0.01}, "moments_muB": {"molecule": 1.0, "Cl77": 1.0}}, {"state": "the path's start", "is": "a minimum", "energy_eV": -0.12, "lengths_Å": {"Si46–Cl77": 3.5, "Si46–Si45": 2.37}, "bonded_neighbours_Å": {"Si45": "Si48 2.34, Si54 2.34, Si46 2.37, Si30 2.47", "Si46": "F64 1.57, F73 1.58, F75 1.58, Si45 2.37", "Cl77": "none"}, "loewdin_charges_e": {"Si45": -0.1, "Si46": 1.7, "Cl77": -0.07, "mean of all atoms": 0.05}, "moments_muB": {"cell": 1.0, "Cl77": 0.9}, "gap_eV": {"r²SCAN+rVV10": 0.04, "HSE06-D3(BJ)": 0.42}, "dipole_e_Å": -1.45}, {"state": "the saddle", "is": "a saddle", "energy_eV": -0.01, "lengths_Å": {"Si46–Cl77": 2.82, "Si46–Si45": 2.41}, "angles_deg": {"Si45–Si46–Cl77": 177}, "imaginary_wavenumber_per_cm": 181, "bonded_neighbours_Å": {"Si45": "Si54 2.33, Si48 2.33, Si46 2.41, Si30 2.47", "Si46": "F64 1.57, F75 1.59, F73 1.59, Si45 2.41", "Cl77": "none"}, "loewdin_charges_e": {"Si45": -0.11, "Si46": 1.7, "Cl77": -0.18, "mean of all atoms": 0.05}, "moments_muB": {"cell": 1.0, "Cl77": 0.65}, "gap_eV": {"r²SCAN+rVV10": 0.01, "HSE06-D3(BJ)": 0.03}, "dipole_e_Å": -1.65}, {"state": "the path's end", "is": "a minimum", "energy_eV": -3.19, "lengths_Å": {"Si46–Cl77": 1.99, "Si46–Si45": 4.39}, "bonded_neighbours_Å": {"Si45": "Si54 2.31, Si48 2.32, Si30 2.33", "Si46": "F64 1.56, F75 1.56, F73 1.58, Cl77 1.99", "Cl77": "Si46 1.99"}, "loewdin_charges_e": {"Si45": 0.01, "Si46": 1.91, "Cl77": -0.18, "mean of all atoms": 0.05}, "moments_muB": {"cell": 1.0, "Si45": 0.51}, "gap_eV": {"r²SCAN+rVV10": 0.96, "HSE06-D3(BJ)": 1.31}, "dipole_e_Å": -1.04}, {"state": "the surface after the step", "is": "a minimum", "bonded_neighbours_Å": {"Si45": "Si48 2.32, Si54 2.32, Si30 2.32"}, "loewdin_charges_e": {"Si45": 0.0, "mean of all atoms": 0.05}, "moments_muB": {"cell": 1.0, "Si45": 0.53}, "gap_eV": {"r²SCAN+rVV10": 0.97, "HSE06-D3(BJ)": 1.34}, "band_edges_from_the_vacuum_eV": {"r²SCAN+rVV10": {"highest_filled": -6.59, "lowest_empty": -5.62}, "HSE06-D3(BJ)": {"highest_filled": -6.9, "lowest_empty": -5.56}}, "dipole_e_Å": -1.15}, {"state": "the leaving gas", "is": "a molecule of SiClF₃", "lengths_Å": {"Si46–Cl77": 2.0}, "bonded_neighbours_Å": {"Si46": "F75 1.56, F64 1.56, F73 1.56, Cl77 2.00", "Cl77": "Si46 2.00"}, "loewdin_charges_e": {"Si46": 1.94, "Cl77": -0.21, "mean of all atoms": 0.07}, "homo_lumo_gap_eV": {"r²SCAN+rVV10": 8.66, "HSE06-D3(BJ)": 9.2}}]}, "structures": {"about": "Positions in Å of the reacting groups and the atoms that hold them, with the vacuum along +z. The minima and saddles are r²SCAN+rVV10's. The slab is periodic in its plane, so two bonded atoms may be printed a cell apart.", "the path's start": "Si30 3.87 2.26 11.60; Si45 3.98 2.02 14.06; Si46 4.02 3.23 16.09; Si48 5.90 0.80 14.56; Si54 1.91 1.04 14.56; F64 3.84 2.09 17.16; F73 2.80 4.22 16.26; F75 5.39 3.93 16.46; Cl77 4.36 5.06 19.06", "the saddle": "Si30 3.87 2.25 11.62; Si45 3.99 2.04 14.08; Si46 4.04 3.24 16.17; Si48 5.91 0.81 14.57; Si54 1.94 1.04 14.55; F64 3.81 2.03 17.15; F73 2.75 4.16 16.13; F75 5.55 3.72 16.32; Cl77 4.18 4.75 18.55", "the path's end": "Si30 3.86 2.21 11.43; Si45 4.00 2.06 13.75; Si46 3.49 4.07 17.63; Si48 5.91 1.01 14.54; Si54 2.03 1.17 14.56; F64 2.68 3.40 18.77; F73 2.54 4.20 16.38; F75 4.66 3.11 17.21; Cl77 4.18 5.86 18.18"}, "notes_on_the_results": {"doubts": ["The program warned of the electronic state or energy of the path's end (changed spin)."]}, "run_times": ["search for the lowest product with the learned potential PET-MAD and D3(BJ), 4 runs (74 to 77 atoms): 62 to 275 s each on 16 vCPUs (AMD EPYC, Intel Xeon).", "r²SCAN+rVV10 relaxation in our DFT code, with the learned potential PET-MAD choosing the steps, 15 runs (72 to 77 atoms): 29 to 1,473 s each on 16 vCPUs (AMD EPYC, Intel Xeon, Intel Xeon 6975P-C).", "r²SCAN+rVV10 single point in our DFT code, with a search for lower electronic states, 21 runs (72 to 77 atoms): 42 to 2,023 s each on 16 vCPUs (AMD EPYC, Intel Xeon, Intel Xeon 6975P-C).", "r²SCAN+rVV10 relaxation of a molecule in our DFT code, with the learned potential PET-MAD choosing the steps, 5 runs (1 to 5 atoms): 15 to 77 s each on 8 vCPUs (AMD EPYC).", "r²SCAN+rVV10 single point of a molecule in our DFT code, with a search for lower electronic states, 5 runs (1 to 5 atoms): 16 to 131 s each on 8 vCPUs (AMD EPYC).", "relaxations with the learned potential PET-MAD and D3(BJ) (76 atoms): 216 s on 8 vCPUs (AMD EPYC).", "search for the step's paths with the learned potential PET-MAD and D3(BJ) (77 atoms): 781 s on 16 vCPUs (Intel Xeon).", "starts for a second search with the learned potential PET-MAD and D3(BJ) (77 atoms): 123 s on 8 vCPUs (AMD EPYC).", "searches for saddles and their ends with a learned potential, and not DFT (77 atoms): 7 s on one shared H100.", "single points on a second search's paths with the learned potential PET-MAD and D3(BJ) (77 atoms): 53 s on 4 vCPUs (AMD EPYC).", "r²SCAN+rVV10 search for saddles and their ends in our DFT code, with the learned potential PET-MAD choosing the steps (77 atoms): 9,661 s on 16 vCPUs (Intel Xeon Platinum 8488C).", "first guesses at the step's saddles with the learned potential PET-MAD and D3(BJ) (77 atoms): 123 s on 16 vCPUs (AMD EPYC).", "relaxations with a learned potential, and not DFT (72 atoms): 20 s on one shared H100.", "checks of the proposed structures with the learned potential PET-MAD and D3(BJ) (77 atoms): 37 s on 8 vCPUs (AMD EPYC).", "rev-vdW-DF2 single point of a molecule in our DFT code, with a search for lower electronic states, 2 runs (1 to 5 atoms): 27 to 84 s each on 8 vCPUs (AMD EPYC).", "RPBE single point of a molecule in our DFT code, with a search for lower electronic states, 2 runs (1 to 5 atoms): 15 to 26 s each on 8 vCPUs (AMD EPYC).", "HSE06-D3(BJ) single point of a molecule in our DFT code, with a search for lower electronic states, 2 runs (1 to 5 atoms): 30 to 34 s each on 8 vCPUs (AMD EPYC).", "rev-vdW-DF2 single point in our DFT code, with a search for lower electronic states, 2 runs (76 to 77 atoms): 54 to 403 s each on 16 vCPUs (AMD EPYC, Intel Xeon).", "RPBE single point in our DFT code, with a search for lower electronic states, 2 runs (76 to 77 atoms): 52 to 315 s each on 16 vCPUs (AMD EPYC, Intel Xeon).", "HSE06-D3(BJ) single point in our DFT code, with a search for lower electronic states (76 atoms): 15 s on one H200.", "rev-vdW-DF2 single points on 4 structures in our DFT code, with a search for lower electronic states, 2 runs (77 atoms): 374 to 664 s each on 16 vCPUs (AMD EPYC, Intel Xeon 6975P-C).", "RPBE single points on 4 structures in our DFT code, with a search for lower electronic states, 2 runs (77 atoms): 310 to 900 s each on 16 vCPUs (AMD EPYC, Intel Xeon).", "HSE06-D3(BJ) single points on 4 structures in our DFT code, with a search for lower electronic states (77 atoms): 5,773 s on 16 vCPUs (Intel Xeon).", "r²SCAN+rVV10 force constants by finite differences in our DFT code, 10 runs (72 to 77 atoms): 738 to 3,505 s each on 16 vCPUs (AMD EPYC, Intel Xeon, Intel Xeon 6975P-C).", "r²SCAN+rVV10 force constants by finite differences in our DFT code, 2 runs (1 to 5 atoms): 99 to 150 s each on 8 vCPUs (AMD EPYC).", "HSE06-D3(BJ) single point in our DFT code, with a search for lower electronic states (77 atoms): 48 s on one H100.", "search for open lines to the bond with the learned potential PET-MAD and D3(BJ) (77 atoms): 880 s on 16 vCPUs (AMD EPYC).", "r²SCAN+rVV10 search for a direct attack in our DFT code, with the learned potential PET-MAD choosing the steps, 5 runs (77 atoms): 4,538 to 14,047 s each on 16 vCPUs (AMD EPYC, Intel Xeon).", "HSE06-D3(BJ) single points on 4 structures in our DFT code, with a search for lower electronic states (77 atoms): 105 s on one H100.", "single points of a molecule or a capped cluster in HSE06-D3(BJ), ωB97M-V, r²SCAN+rVV10, in a triple-zeta basis, in our DFT code, 6 runs (1 to 18 atoms): 4 to 146 s each on 8 vCPUs (AMD EPYC, Intel Xeon).", "CCSD(T) of a molecule or a capped cluster in a triple-zeta basis, with MP2 in a quadruple-zeta one, in our DFT code, 3 runs (17 to 18 atoms): 158 to 2,688 s each on 16 vCPUs (AMD EPYC, Intel Xeon 6975P-C).", "CCSD(T) of a molecule or a capped cluster in a triple-zeta basis, with MP2 in a quadruple-zeta one, in our DFT code, 3 runs (1 to 13 atoms): 3 to 164 s each on 8 vCPUs (AMD EPYC)."]}